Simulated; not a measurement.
{"formula": "Pd7CuAs2", "space_group": "I4/mmm", "property": "Bader charges", "method": {"name": "r²SCAN, with Bader's analysis of the density", "program": "our DFT code", "known_error": "In our tests on over 100 crystals, our DFT code's and VASP's mean charges of an element differed by 0.01 e in the median, and by about 0.3 e at most, in perchlorates, where our DFT code's match a calculation with all the electrons."}, "notes": ["Sites are numbered by element in the order of the structure's list, and are given only where an element's atoms differ by 0.05 e or more.", "A Bader charge is not an oxidation state: in a salt it's usually smaller, and in an alloy it also counts how the atoms share the space.", "Our own script averages the atoms' charges, and gives any maximum of the density on a bond between two like atoms of a non-metal or metalloid to those atoms.", "Electrons between the atoms, as in an electride, count as an atom's unless the density has a maximum there."], "structure": {"cell": {"a": 3.973, "c": 19.873}, "sites": [["Pd", "2a", 0, 0, 0], ["Pd", "4d", 0, 0.5, 0.25], ["Pd", "8g", 0, 0.5, 0.0952], ["Cu", "2b", 0, 0, 0.5], ["As", "4e", 0, 0, 0.1687]], "relaxed_in": "r²SCAN", "starting_structure": "a calculated one from the Alexandria database"}, "values": {"mean_charges_e": {"Pd": -0.1, "Cu": 0.3, "As": 0.19}, "charges_of_unlike_sites_e": {"Pd1": -0.18, "Pd2": -0.04, "Pd3": -0.11}, "mean_basin_volumes_Å3": {"Pd": 16.6, "Cu": 11.8, "As": 14.5}}, "ground_state": {"method": "r²SCAN", "program": "our DFT code", "energy_above_hull_meV_per_atom": 42, "magnetic_order": "none"}, "run_times": {"this_property": ["Our DFT code, r²SCAN single point with Bader charges (10 atoms, 675 k-points): 28 s on 4 vCPUs (AMD EPYC)."]}}